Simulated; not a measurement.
{"formula": "MgZn3Se4", "space_group": "I-42m", "property": "point defect", "of": {"defect": "interstitial H"}, "method": {"name": "DD-RSH-CAM supercell at one k-point, with the atoms held where r²SCAN left them after a search in PBEsol, and corrected for its size", "program": "VASP 6.6.1, with our DFT code for the band gap and the permittivities, and pydefect 0.10.1 for the correction", "known_error": "Hydrogen's levels were 0.13 eV from measured ones on average in eight semiconductors."}, "notes": ["Charges from +1 to −1 were calculated, in a supercell of 48 atoms whose images lie 10.7 Å apart. There, at one mean-value k-point, away from Γ, VASP relaxed ten defect structures with PBEsol, and then, with r²SCAN, the best at each charge that the defect held. A relaxation stops, often at its first step in the second functional, once it is predicted to gain under 4 meV more in the first or 8 meV in the second, and that gain is counted. One that runs out of steps may have up to 50 meV left. The size correction (after Kumagai and Oba) uses a static permittivity of 8.7.", "VASP then ran DD-RSH-CAM on four of the defect's structures and on the perfect cell, with the atoms held. Those are the states that were stable in r²SCAN or might become so, and the hybrid hasn't tested any other charge. The valence-band top is the perfect cell's highest level, moved by r²SCAN's step from its k-point to the true top, and the gap of 3.4 eV is DD-RSH-CAM's by our DFT code. DD-RSH-CAM's share of exact exchange falls from 100% at short range to 17% at long range, which is the inverse of the crystal's electronic permittivity, and is half way between at 0.4 Å.", "Only its likeliest places were calculated, so a lower one may have been missed. Only the nearest neighbours are listed, so longer bonds may be left out.", "The remaining notes are on the crystal's structure and ground state.", "The gap in r²SCAN is typically 20 to 30% too narrow, by our tests."], "structure": {"cell": {"a": 5.739, "c": 11.464}, "sites": [["Mg", "2a", 0, 0, 0], ["Zn", "2b", 0, 0, 0.5], ["Zn", "4d", 0, 0.5, 0.25], ["Se", "8i", 0.2422, 0.2422, 0.3718]], "relaxed_in": "r²SCAN", "starting_structure": "a calculated one from the Alexandria database"}, "values": {"host_band_gap_eV": 3.38, "stable_charges": [1, -1], "transition_levels": [{"charges": "+1/-1", "above_valence_band_eV": 2.21, "below_conduction_band_eV": 1.18}]}, "ground_state": {"method": "r²SCAN", "program": "our DFT code", "energy_above_hull_meV_per_atom": 11, "magnetic_order": "none"}, "notes_on_the_results": {"notes": ["As the Fermi level rises through the gap, the defect's charge goes from +1 to −1. (+1/−1) lies 2.21 eV above the valence-band top and 1.18 eV below the conduction-band bottom. It takes more than one electron at once (negative U), and there the charge 0 lies 0.62 eV higher.", "Counting from the valence-band top, the study from r²SCAN's energies, in HSE06's gap of 2.7 eV, has (+1/−1) at 1.70 eV. That puts (+1/−1) 0.98 eV below HSE06's conduction-band bottom.", "At a charge of +1, it has 1 Se at 1.49 Å. At a charge of −1, it has 1 Zn at 1.65 Å and 1 Mg at 1.93 Å, and one Zn atom has moved 0.8 Å towards it."]}, "run_times": {"this_property": ["Our DFT code, r²SCAN DFPT permittivity and Born charges with their ground state (8 atoms, 75 k-points, further k-points of its own for the field's response): 36 s on 4 vCPUs (AMD EPYC 9R45).", "Our DFT code, RPA@r²SCAN dielectric matrix at one q-point with its ground state (8 atoms, 4 k-points, 788 empty bands, 150 eV screening cutoff): 10 s on 16 vCPUs (AMD EPYC).", "Our DFT code, DD-RSH-CAM single point (8 atoms, 75 k-points): 35 s on 16 vCPUs (Intel Xeon).", "Our DFT code, DD-RSH-CAM's screened stand-in single point with band energies (8 atoms, 75 k-points, bands at 1 k-point): 54 s on 16 vCPUs (AMD EPYC).", "Our DFT code, r²SCAN single point (8 atoms, 75 k-points): 8 s on 4 vCPUs (Intel Xeon 6975P-C).", "Our DFT code, HSE06 single point with band energies (8 atoms, 75 k-points, bands at 1 k-point): 45 s on 16 vCPUs (Intel Xeon).", "Our DFT code, r²SCAN single point with band energies (8 atoms, 5×5×5 k-mesh, bands at 4 k-points): 6 s on 4 vCPUs (Intel Xeon 6975P-C).", "Our DFT code, r²SCAN DFPT Γ-point phonons, permittivity and Born charges with their ground state (8 atoms, 75 k-points, further k-points of its own for the field's response): 2.3 min on 4 vCPUs (Intel Xeon Platinum 8488C).", "pydefect, finite-size charge corrections, 16 runs: 2 to 3 s each on 4 vCPUs (Intel Xeon), summing to 33 s.", "Its runs, timed or not, include those on the perfect crystal, and the semilocal search for the defect's structures."]}}